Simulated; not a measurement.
{"series": "dissociative adsorption, as the reaction changes (crystal: Si; face: (001)-2×1; cover of the other sites: none; at the two atoms of one dimer (bare Si and bare As))", "what_changes": "the reaction", "about": "These values are gathered from the members' own records, and the series may have further members that aren't given here. A pair of members is compared in the methods that have both. The methods disagree on it if two put it in opposite orders, each by more than any stated margin, and it's otherwise too close to tell if one is within that margin. Signs are counted likewise. A percentage is null where the mean size is within the margin. Agreement between methods doesn't show that they're right.", "quantities": [{"quantity": "the barrier from the lowest earlier minimum on the surface to the saddle, in eV"}, {"quantity": "the largest rise on the whole way from the reactants to the products, any desorption included, in eV"}, {"quantity": "the saddle's energy from the gas, in eV"}, {"quantity": "the adsorption energy, in eV", "methods_and_checks": ["Plane-wave PAW DFT on slabs in the DFT code, with no zero-point terms. A learned potential proposed the structures, r²SCAN+rVV10 converged them, and any other method is a single point on those. This sort of step missed our check against measurements. Against 3 measured activation energies of hydrides' and HCl's sticking on Si(001) and Ge(001), with zero-point terms added and the lowest of our mechanisms for each, r²SCAN+rVV10 was off by 0.33 eV on average (98% of their mean size), and too low in each. On the same structures the error was 0.26 eV (77%) in HSE06-D3(BJ), 0.21 eV (62%) in rev-vdW-DF2, 0.19 eV (57%) in RPBE. An apparent activation energy of sticking is only a rough measure of the saddle's energy from the gas. RPBE has no dispersion term, so can put a state that dispersion binds, as it does a large adsorbed molecule, far too high. The methods' agreement is therefore also counted without it."], "members": [{"member": "AsH₃(g) → AsH₂* + H*", "note": "Its own record lists a doubt.", "r²SCAN+rVV10": -1.03, "HSE06-D3(BJ)": -1.22, "rev-vdW-DF2": -0.87, "RPBE": -0.44}, {"member": "BH₃(g) → BH₂* + H*", "note": "Its own record lists a doubt. In its lowest product a fragment is also bonded to a further atom of the surface, and other members may have missed such a form. Its reaction energy is for the product in which BH₂ goes to the Si atom and H to the As atom, and its other values are for a path on which BH₂ goes to the As atom and H to the Si atom.", "r²SCAN+rVV10": -2.22, "HSE06-D3(BJ)": -2.19, "rev-vdW-DF2": -1.99, "RPBE": -1.68}, {"member": "GeH₄(g) → GeH₃* + H*", "note": "Its own record lists a doubt. Its reaction energy is for the product in which GeH₃ goes to the As atom and H to the Si atom, and its other values are for a path on which GeH₃ goes to the Si atom and H to the As atom. The program warned of one of its states in HSE06-D3(BJ).", "r²SCAN+rVV10": -0.09, "HSE06-D3(BJ)": -0.09, "rev-vdW-DF2": -0.16, "RPBE": 0.15}, {"member": "PH₃(g) → PH₂* + H*", "note": "Its own record lists a doubt.", "r²SCAN+rVV10": -1.31, "HSE06-D3(BJ)": -1.44, "rev-vdW-DF2": -1.15, "RPBE": -0.72}, {"member": "SiH₂Cl₂(g) → SiHCl₂* + H*", "note": "Its own record lists a doubt.", "r²SCAN+rVV10": -0.46, "HSE06-D3(BJ)": -0.64, "rev-vdW-DF2": -0.47, "RPBE": 0.21}, {"member": "SiH₃CH₃(g) → SiH₂CH₃* + H*", "r²SCAN+rVV10": -0.54, "HSE06-D3(BJ)": -0.65, "rev-vdW-DF2": -0.48, "RPBE": -0.04}, {"member": "SiH₄(g) → SiH₃* + H*", "note": "The program warned of one of its states in HSE06-D3(BJ).", "r²SCAN+rVV10": -0.06, "HSE06-D3(BJ)": -0.07, "rev-vdW-DF2": -0.1, "RPBE": 0.27}, {"member": "Si₂H₆(g) → Si₂H₅* + H*", "note": "Its own record lists a doubt. Its reaction energy is for the product in which Si₂H₅ goes to the As atom and H to the Si atom, and its other values are for a path on which Si₂H₅ goes to the Si atom and H to the As atom.", "r²SCAN+rVV10": -0.65, "HSE06-D3(BJ)": -0.85, "rev-vdW-DF2": -0.62, "RPBE": 0.13}], "agreement": {"margin": 0.03, "all methods but RPBE": {"on_each_member's_sign": {"agree": 8, "disagree": 0}, "on_each_pair's_order": {"agree": 26, "disagree": 0, "too_close_to_tell": 2}}, "all methods": {"on_each_member's_sign": {"agree": 4, "disagree": 4}, "on_each_pair's_order": {"agree": 23, "disagree": 2, "too_close_to_tell": 3}}, "HSE06-D3(BJ) against r²SCAN+rVV10": {"on_each_member's_sign": {"agree": 8, "disagree": 0}, "on_each_pair's_order": {"agree": 26, "disagree": 0, "too_close_to_tell": 2}, "mean_difference": -0.0987, "mean_absolute_difference_as_percent_of_the_mean_size": 13.4, "mean_absolute_difference_in_changes_between_members_as_percent_of_their_mean_size": 13.4}, "rev-vdW-DF2 against r²SCAN+rVV10": {"on_each_member's_sign": {"agree": 8, "disagree": 0}, "on_each_pair's_order": {"agree": 26, "disagree": 0, "too_close_to_tell": 2}, "mean_difference": 0.065, "mean_absolute_difference_as_percent_of_the_mean_size": 11.9, "mean_absolute_difference_in_changes_between_members_as_percent_of_their_mean_size": 15.8}, "RPBE against r²SCAN+rVV10": {"on_each_member's_sign": {"agree": 4, "disagree": 4}, "on_each_pair's_order": {"agree": 24, "disagree": 2, "too_close_to_tell": 2}, "mean_difference": 0.53, "mean_absolute_difference_as_percent_of_the_mean_size": 66.7, "mean_absolute_difference_in_changes_between_members_as_percent_of_their_mean_size": 25.2}}}, {"quantity": "the reaction energy, in eV", "methods_and_checks": ["Plane-wave PAW DFT on slabs in the DFT code, with no zero-point terms. A learned potential proposed the structures, r²SCAN+rVV10 converged them, and any other method is a single point on those. This sort of step missed our check against measurements. Against 3 measured activation energies of hydrides' and HCl's sticking on Si(001) and Ge(001), with zero-point terms added and the lowest of our mechanisms for each, r²SCAN+rVV10 was off by 0.33 eV on average (98% of their mean size), and too low in each. On the same structures the error was 0.26 eV (77%) in HSE06-D3(BJ), 0.21 eV (62%) in rev-vdW-DF2, 0.19 eV (57%) in RPBE. An apparent activation energy of sticking is only a rough measure of the saddle's energy from the gas. RPBE has no dispersion term, so can put a state that dispersion binds, as it does a large adsorbed molecule, far too high. The methods' agreement is therefore also counted without it."], "members": [{"member": "AsH₃(g) → AsH₂* + H*", "note": "Its own record lists a doubt. The program warned of one of its states in HSE06-D3(BJ).", "r²SCAN+rVV10": -1.36, "HSE06-D3(BJ)": -1.48, "rev-vdW-DF2": -1.3, "RPBE": -0.81}, {"member": "BH₃(g) → BH₂* + H*", "note": "Its own record lists a doubt. In its lowest product a fragment is also bonded to a further atom of the surface, and other members may have missed such a form. Its reaction energy is for the product in which BH₂ goes to the Si atom and H to the As atom, and its other values are for a path on which BH₂ goes to the As atom and H to the Si atom.", "r²SCAN+rVV10": -1.18, "HSE06-D3(BJ)": -1.16, "rev-vdW-DF2": -1.04, "RPBE": -0.65}, {"member": "GeH₄(g) → GeH₃* + H*", "note": "Its own record lists a doubt. Its reaction energy is for the product in which GeH₃ goes to the As atom and H to the Si atom, and its other values are for a path on which GeH₃ goes to the Si atom and H to the As atom. The program warned of one of its states in HSE06-D3(BJ).", "r²SCAN+rVV10": -1.36, "HSE06-D3(BJ)": -1.47, "rev-vdW-DF2": -1.27, "RPBE": -0.79}, {"member": "PH₃(g) → PH₂* + H*", "note": "Its own record lists a doubt. The program warned of one of its states in HSE06-D3(BJ).", "r²SCAN+rVV10": -1.09, "HSE06-D3(BJ)": -1.17, "rev-vdW-DF2": -1.0, "RPBE": -0.6}, {"member": "SiH₂Cl₂(g) → SiHCl₂* + H*", "note": "Its own record lists a doubt. The program warned of one of its states in HSE06-D3(BJ).", "r²SCAN+rVV10": -1.25, "HSE06-D3(BJ)": -1.42, "rev-vdW-DF2": -1.17, "RPBE": -0.49}, {"member": "SiH₃CH₃(g) → SiH₂CH₃* + H*", "note": "The program warned of one of its states in HSE06-D3(BJ).", "r²SCAN+rVV10": -1.39, "HSE06-D3(BJ)": -1.52, "rev-vdW-DF2": -1.29, "RPBE": -0.71}, {"member": "SiH₄(g) → SiH₃* + H*", "note": "The program warned of one of its states in HSE06-D3(BJ).", "r²SCAN+rVV10": -1.26, "HSE06-D3(BJ)": -1.38, "rev-vdW-DF2": -1.17, "RPBE": -0.71}, {"member": "Si₂H₆(g) → Si₂H₅* + H*", "note": "Its own record lists a doubt. Its reaction energy is for the product in which Si₂H₅ goes to the As atom and H to the Si atom, and its other values are for a path on which Si₂H₅ goes to the Si atom and H to the As atom. The program warned of one of its states in HSE06-D3(BJ).", "r²SCAN+rVV10": -1.46, "HSE06-D3(BJ)": -1.66, "rev-vdW-DF2": -1.37, "RPBE": -0.62}], "agreement": {"margin": 0.03, "all methods but RPBE": {"on_each_member's_sign": {"agree": 8, "disagree": 0}, "on_each_pair's_order": {"agree": 23, "disagree": 0, "too_close_to_tell": 5}}, "all methods": {"on_each_member's_sign": {"agree": 8, "disagree": 0}, "on_each_pair's_order": {"agree": 14, "disagree": 9, "too_close_to_tell": 5}}, "HSE06-D3(BJ) against r²SCAN+rVV10": {"on_each_member's_sign": {"agree": 8, "disagree": 0}, "on_each_pair's_order": {"agree": 23, "disagree": 0, "too_close_to_tell": 5}, "mean_difference": -0.114, "mean_absolute_difference_as_percent_of_the_mean_size": 9.2, "mean_absolute_difference_in_changes_between_members_as_percent_of_their_mean_size": 50.4}, "rev-vdW-DF2 against r²SCAN+rVV10": {"on_each_member's_sign": {"agree": 8, "disagree": 0}, "on_each_pair's_order": {"agree": 24, "disagree": 0, "too_close_to_tell": 4}, "mean_difference": 0.0925, "mean_absolute_difference_as_percent_of_the_mean_size": 7.1, "mean_absolute_difference_in_changes_between_members_as_percent_of_their_mean_size": 16.2}, "RPBE against r²SCAN+rVV10": {"on_each_member's_sign": {"agree": 8, "disagree": 0}, "on_each_pair's_order": {"agree": 15, "disagree": 6, "too_close_to_tell": 7}, "mean_difference": 0.621, "mean_absolute_difference_as_percent_of_the_mean_size": 48.0, "mean_absolute_difference_in_changes_between_members_as_percent_of_their_mean_size": 98.5}}}]}